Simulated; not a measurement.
{"formula": "Mg2Pd3Sn", "space_group": "Cmmm", "property": "Bader charges", "method": {"name": "r²SCAN, with Bader's analysis of the density", "program": "our DFT code", "known_error": "In our tests on over 100 crystals, our DFT code's and VASP's mean charges of an element differed by 0.01 e in the median, and by about 0.3 e at most, in perchlorates, where our DFT code's match a calculation with all the electrons."}, "notes": ["Sites are numbered by element in the order of the structure's list, and are given only where an element's atoms differ by 0.05 e or more.", "A Bader charge is not an oxidation state: in a salt it's usually smaller, and in an alloy it also counts how the atoms share the space.", "Our own script averages the atoms' charges, and gives any maximum of the density on a bond between two like atoms of a non-metal or metalloid to those atoms.", "Electrons between the atoms, as in an electride, count as an atom's unless the density has a maximum there.", "The values leave out spin–orbit coupling."], "values": {"mean_charges_e": {"Mg": 1.6, "Pd": -1.2, "Sn": 0.41}, "charges_of_unlike_sites_e": {"Pd1": -0.93, "Pd2": -1.34}, "mean_basin_volumes_Å3": {"Mg": 5.6, "Pd": 23.2, "Sn": 18.1}}, "structure": {"cell": {"a": 4.453, "b": 13.404, "c": 3.315}, "sites": [["Mg", "4i", 0, 0.3299, 0], ["Pd", "2c", 0.5, 0, 0.5], ["Pd", "4j", 0, 0.1655, 0.5], ["Sn", "2a", 0, 0, 0]], "relaxed_in": "r²SCAN", "starting_structure": "a calculated one from the Alexandria database"}, "ground_state": {"method": "r²SCAN", "program": "our DFT code", "energy_above_hull_meV_per_atom": 34, "magnetic_order": "none"}, "notes_on_the_results": {"notes": ["The remaining notes are on the crystal's structure and ground state.", "The crystal lies 34 meV per atom above another structure of this formula, one from Alexandria in space group P-3m1."]}, "run_times": {"this_property": ["Our DFT code, r²SCAN single point with Bader charges (6 atoms, 864 k-points): 21 s on 4 vCPUs (Intel Xeon)."]}}